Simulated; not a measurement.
{"formula": "Na2TlTaO4", "space_group": "I-42m", "property": "spin–orbit splittings at the band edges", "method": {"name": "r²SCAN with spin–orbit coupling", "program": "dft", "known_error": "In our tests on 11 semiconductors with no atom heavier than tellurium, r²SCAN's split-off energies were typically 5% under the measured ones (in Carrier and Wei, arXiv:cond-mat/0403409), while its gaps are usually too narrow, and its spin splittings have had only one test against measurement (Sakano et al., arXiv:1205.3005)."}, "notes": ["The bands, and so the gap, were made self-consistent with spin–orbit coupling, with no atom moved.", "Coordinates of k are in the reciprocal axes of the conventional cell.", "The remaining notes are on the crystal's structure and ground state.", "In a wide-gap oxide of Ti, V, Nb, Ta, Mo or W, the gap in r²SCAN is typically 0 to 15% below the measured edge of absorption, by our tests.", "With spin–orbit coupling a gap in r²SCAN is usually too narrow, so it needn't be nearer the real one than the gap without."], "structure": {"cell": {"a": 5.882, "c": 7.652}, "sites": [["Na", "4d", 0, 0.5, 0.25], ["Tl", "2a", 0, 0, 0], ["Ta", "2b", 0, 0, 0.5], ["O", "8i", 0.1832, 0.1832, 0.3611]], "relaxed_in": "r²SCAN", "starting_structure": "a calculated one from the Alexandria database"}, "values": {"r²SCAN_gap_without_the_coupling_eV": 3.95, "r²SCAN_gap_with_the_coupling_eV": 3.72, "valence_top_at": "near k = (0.48, 0.45, 0.51)", "conduction_bottom_at": "near k = (0.52, 0, 0.4)", "valence_spin_splitting_meV": 4, "conduction_spin_splitting_meV": 84, "conduction_spin_splitting_coefficient_α_eV_Å": 0.51}, "ground_state": {"method": "r²SCAN", "program": "dft", "energy_above_hull_meV_per_atom": 83, "magnetic_order": "none"}, "notes_on_the_results": {"notes": ["Without the coupling, neither edge is a threefold level that lies clear of the other bands, so no split-off energy is given.", "Spins at the valence edge: the band's two branches lie 3.7 meV apart. The edge is a valley away from the k-points at which time reversal makes them meet, so it has no linear coefficient.", "Spins at the conduction edge: the band's two branches lie 84 meV apart. The edge lies 0.088 Å⁻¹ from the zone-boundary point k = (0.5, 0, 0.5), where time reversal makes them meet, and 19 meV lower than the band there. Near that point they part by 2αk, with a linear coefficient α of 0.51 eV Å roughly along [0 0 1] and 0.06 across it. The spins keep mostly to one axis, roughly along [1 0 −3]. Their component along it makes up 98% of their squared length, with each direction of k weighted by its splitting squared. The points that are equivalent to it, or nearly, have other axes, and over them all the share is 94%. Rashba's pattern makes up 4% of the spins' squared length, with the same weights."]}, "run_times": {"this_property": ["r²SCAN+SOC single point with band energies (8 atoms, 75 k-points, with a search for the band edges over many further k-points): 24 s on 16 vCPUs (Intel Xeon)."]}}